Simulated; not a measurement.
{"formula": "LaY3O6", "space_group": "Ia-3", "property": "electronic permittivity and Born charges", "method": {"name": "HSE06 perturbation theory, with the ions held, on the structure from r²SCAN", "program": "dft", "known_error": "In our tests of HSE06 on 19 crystals without moments, the electronic permittivity was typically 2% from the measured one, and at worst 35% too low."}, "notes": ["The indices and the reflectance, at normal incidence, hold well below the gap and above the vibrations, and the polarisability is by Clausius and Mossotti's relation.", "Tensors have x along a and y in the plane of a and b, and a Born tensor is that of the atom at its site's listed position, with a row for each direction of the field.", "The structure's stability wasn't tested in HSE06.", "The remaining notes are on the crystal's structure and ground state.", "The gap in r²SCAN is typically 20 to 30% too narrow, by our tests."], "structure": {"cell": {"a": 10.801}, "sites": [["La", "8a", 0, 0, 0], ["Y", "24d", 0.2787, 0, 0.25], ["O", "48e", 0.1046, 0.1466, 0.6312]], "relaxed_in": "r²SCAN", "starting_structure": "an ordered model of a disordered alloy, made by putting other elements into a structure from the Materials Project or the Crystallography Open Database and relaxing it with the learned potential PET-OMat"}, "values": {"electronic_permittivity": 3.6, "refractive_index": 1.9, "principal_refractive_indices": [1.898, 1.898, 1.898], "birefringence": 0.0, "reflectance_below_the_gap": 0.096, "electronic_polarisability_Å3_per_formula_unit": 17.5, "electronic_permittivity_tensor": [[3.6, 0, 0], [0, 3.6, 0], [0, 0, 3.6]], "born_charges_e": [{"site": "La", "mean": 3.98, "tensor": [[3.98, -0.47, -0.48], [-0.48, 3.98, -0.47], [-0.47, -0.48, 3.98]]}, {"site": "Y", "mean": 3.61, "tensor": [[3.46, 0, 0], [0, 3.61, 0.31], [0, 0.36, 3.76]]}, {"site": "O", "mean": -2.47, "tensor": [[-2.38, -0.04, 0.24], [-0.01, -2.34, -0.3], [0.22, -0.22, -2.69]]}]}, "ground_state": {"method": "r²SCAN", "program": "dft", "energy_above_hull_meV_per_atom": 26, "magnetic_order": "none"}, "run_times": {"this_property": ["HSE06 single point (40 atoms, 2×2×2 k-mesh): 21 s on 16 vCPUs (AMD EPYC).", "HSE06 DFPT permittivity and Born charges with their ground state (40 atoms, 2×2×2 k-mesh): 3.8 min on 32 vCPUs (AMD EPYC).", "Together these used 2.1 vCPU-hours."]}}